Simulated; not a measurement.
{"formula": "Zr3MnAl3Ge2", "space_group": "P-62m", "property": "magnetic moments under pressure", "method": {"name": "r²SCAN, from cells of slightly less and more volume with the shape and atoms relaxed, at 0 K", "program": "dft", "known_error": "In our tests of r²SCAN on three strongly magnetic metals, the net moment's fall with pressure was within 12% of the measured one in two of them, but three times too small in YFe₂, and in 29 crystals whose d ln m/d ln V was 1 or more, another meta-GGA found no magnetic order in half, and typically differed by a factor of two in the rest."}, "notes": ["The remaining notes are on the crystal's structure and ground state.", "r²SCAN can give a metal moments that are too large, or that the real one lacks, and can choose the wrong order."], "structure": {"cell": {"a": 6.678, "c": 4}, "sites": [["Zr", "3f", 0.4012, 0, 0], ["Mn", "1a", 0, 0, 0], ["Al", "3g", 0.7681, 0, 0.5], ["Ge", "2d", "1/3", "2/3", 0.5]], "relaxed_in": "r²SCAN", "starting_structure": "a calculated one from the Alexandria database"}, "values": {"log_moment_slope_with_log_volume": 3.78, "hydrostatic_bulk_modulus_GPa": 122}, "ground_state": {"method": "r²SCAN", "program": "dft", "energy_above_hull_meV_per_atom": 70, "magnetic_order": "antiferromagnetic"}, "notes_on_the_results": {"notes": ["With 2% less and more volume (steps of 0.02 in ln V), and the shape and atoms relaxed, in the same magnetic order, the pressure changes by +2.55 and −2.34 GPa, which is a bulk modulus of 122 GPa. Each 1% of volume changes a by 0.36% and c by 0.27%.", "The integral of the spin density's size, which is 0.33 μB per atom, changes by −7.59% when squeezed and by +7.52% when stretched, so d ln m/d ln V is 3.78."]}, "run_times": {"this_property": ["r²SCAN relaxation in a fixed cell, 6 runs (18 atoms, 300 k-points, spin-polarised): from 31 s (2 steps) to 2.8 min (5 steps) on 16 vCPUs, summing to 7.5 min."]}}